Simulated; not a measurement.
{"formula": "CuZnPdO4", "space_group": "Imma", "property": "orbital make-up of the electronic states", "method": {"name": "r²SCAN+U (U = 3 eV on Cu), with Löwdin's projections of the states", "program": "our DFT code", "known_error": "In our tests on eleven compounds of Cr to Ni, VASP's U, which acts on other orbitals than our DFT code's, gave the d states 1 to 9 points more of the valence edge, in one made the lowest empty state another band's, and moved the d states' centre up by up to 0.4 eV and the anion's p down by up to 0.6 in the five where those were compared, while another choice of orbitals often changes a share by 10 to 60% of itself."}, "notes": ["Our DFT code projects the states on free atoms' orbitals, made orthogonal by Löwdin's method, and our own script averages over energy, so counts and shares are approximate.", "A shell's centre is the mean energy of the middle 80% of its filled states, over all its element's atoms, and its marks are the means around their 10% and 90% points. Its count includes its share of the bonds, so a formally empty shell has one too.", "What a shell has below the lowest energy that is counted, as in the 2s bands of N, O and F, is left out, so its count can be short.", "In our tests against measurement (in arXiv:1505.05245 and arXiv:2007.11150), r²SCAN put the d states of Zn and Cd 1.6 to 3.2 eV too high.", "Energies are from the valence-band top, and states are counted down to −12 eV, or −17 for Zn 3d. A shell may have gaps between its marks, so its centre is a mean and needn't be a level. Weight in a distant band can pull a mark far out, and the centre too.", "The U lowers the filled states of the shell that it acts on and raises the empty ones, so these figures depend on its size.", "The shares of the highest filled and the lowest empty state are means over any states that are degenerate with them. Those within 0.3 eV can differ, since a flatter band nearby can outweigh that state.", "The rest of the states lies in shells that aren't named, such as most elements' outer s, or in no orbital, as between the atoms. Most metals' empty p shells aren't projected on, so their neighbours' counts and shares take in part of that weight.", "The remaining notes are on the crystal's structure and ground state.", "In our tests on ten oxides and oxychlorides of divalent Cu, the gap in r²SCAN with a U missed measured ones by 0.4 eV on average, and was from 1.0 too narrow to 0.4 too wide.", "r²SCAN+U can choose the wrong magnetic order, or give one to a crystal that really has none.", "Where Cu is beyond divalent, the gap and the moments can be false: r²SCAN with a U gave both to LaCuO₃, whose films are paramagnetic metals (Wang et al., arXiv:2504.07369, 2025)."], "caution": "The crystal's structure or ground state is in some doubt; see the notes after the results.", "values": {"filled_shells": {"Cu 3d": {"electrons_per_atom": 9.2, "centre_eV": -3.34, "lower_mark_eV": -5.8, "upper_mark_eV": -1.3}, "Zn 3d": {"electrons_per_atom": 9.9, "centre_eV": -5.21, "lower_mark_eV": -6.4, "upper_mark_eV": -3.3}, "Pd 4d": {"electrons_per_atom": 7.9, "centre_eV": -4.08, "lower_mark_eV": -6.7, "upper_mark_eV": -1.2}, "O 2p": {"electrons_per_atom": 5.1, "centre_eV": -3.61, "lower_mark_eV": -6.6, "upper_mark_eV": -0.9}}, "shares_within_0.3_eV_of_the_valence_band_top_percent": {"O 2p": 66, "Cu 3d": 22, "Pd 4d": 8, "Zn 3d": 2, "the rest": 3}, "shares_within_0.3_eV_of_the_conduction_band_bottom_percent": {"Pd 4d": 47, "O 2p": 32, "Cu 3d": 1, "Zn 3d": 1, "the rest": 20}, "shares_of_the_highest_filled_state_percent": {"O 2p": 69, "Cu 3d": 17, "Pd 4d": 10, "Zn 3d": 2, "the rest": 2}, "shares_of_the_lowest_empty_state_percent": {"Pd 4d": 49, "O 2p": 26, "the rest": 24}}, "structure": {"cell": {"a": 5.699, "b": 5.957, "c": 8.983}, "sites": [["Cu", "4c", 0.25, 0.25, 0.25], ["Zn", "4e", 0, 0.25, 0.6568], ["Pd", "4a", 0, 0, 0], ["O", "8h", 0, 0.0257, 0.223], ["O", "8i", 0.2351, 0.25, 0.9869]], "relaxed_in": "r²SCAN+U (U = 3 eV on Cu)", "starting_structure": "a calculated one from the Alexandria database"}, "ground_state": {"method": "r²SCAN+U", "program": "our DFT code", "energy_above_hull_meV_per_atom": 0, "magnetic_order": "antiferromagnetic"}, "notes_on_the_results": {"notes": ["The remaining notes are on the crystal's structure and ground state.", "The electrons with a U may settle in several states, and this is the lowest that a search found in this cell."]}, "run_times": {"this_property": ["Our DFT code, r²SCAN+U single point with density of states (28 atoms, 100 k-points, 567-point k-mesh for the density of states, spin-polarised): 4.6 min on 16 vCPUs (AMD EPYC)."]}}